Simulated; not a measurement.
{"formula": "HfNi4P2", "space_group": "P4_2/mnm", "property": "dilute substitutional solute", "of": {"solute": "N", "on_the_site_of": "P"}, "method": {"name": "r²SCAN supercell, relaxed in a fixed cell and corrected for its strain", "program": "dft", "known_error": "In pure non-magnetic metals, plain r²SCAN missed 22 measured heats of solution by 0.13 eV on average and up to 0.5, 32 changes of volume by 0.6 Å³ and up to 3.8, with transition metals' the worst, and 18 bindings with a vacancy by 0.07 eV and up to 0.2, and all three heats at saturation were 0.3 to 0.7 eV too high; no compound was checked."}, "notes": ["One atom of N took the place of one of P in a supercell of 56 atoms that repeats every 9.7 Å, and the atoms were relaxed in the fixed cell.", "The values leave out spin–orbit coupling."], "values": {"replaces": "P", "heat_of_solution_from_its_element_eV": 0.78, "chemical_potential_of_the_replaced_atom_for_that_heat_from_its_element_eV": -1.81, "heat_of_solution_at_saturation_eV": 2.63, "change_of_volume_Å3_per_solute_atom": -0.9}, "structure": {"cell": {"a": 6.874, "c": 3.53}, "sites": [["Hf", "2a", 0, 0, 0], ["Ni", "8i", 0.1672, 0.5833, 0], ["P", "4f", 0.2805, 0.2805, 0]], "relaxed_in": "r²SCAN", "starting_structure": "a calculated one from the Materials Project"}, "ground_state": {"method": "r²SCAN", "program": "dft", "energy_above_hull_meV_per_atom": 0, "magnetic_order": "none"}, "notes_on_the_results": {"notes": ["Its heat of solution on P is 0.78 eV, counted from N₂ molecules. That is for the growth of the host that favours the solute most, with a chemical potential, counted from the element at 0 K, of −1.81 eV for P, in equilibrium with elemental Ni and solid HfNi₃ from the Materials Project. At saturation the heat on P is 2.63 eV, with chemical potentials, counted from the elements at 0 K, of −1.79 eV for N and −1.75 eV for P, in equilibrium with elemental Ni, solid Ni₃P from the Materials Project and solid NiHf₂N₂ from our own calculations. That heat depends on how stable solid NiHf₂N₂ really is, for which only a predicted structure was used. The higher the heat at saturation, the less dissolves there. The other elements' sites weren't calculated, and may be cheaper.", "Relaxing moves the nearest atoms: 6 Ni by between 0.11 Å inwards and 0.03 Å outwards. The N ends 0.99 Å off the site, and as nearest neighbours has 2 Ni at 1.92 Å and 2 Hf at 2.05 Å. By the cell's stress and the host's bulk modulus, each atom of N would shrink the crystal by 0.9 Å³, or 8% of a mean atom's volume. This state has no moments, and no run started with one on the solute.", "No site between the atoms was calculated. The cell was relaxed again after the N had been pushed 0.3 Å off its place, so that no symmetry could hold it. That gained no more than 0.02 eV. A lower form may still have been missed. Zero-point motion and the entropy of vibrations are left out."]}, "run_times": {"this_property": ["Choice of a supercell: 2 s on 16 vCPUs (AMD EPYC).", "r²SCAN single point, 4 runs: from 13 s (14 atoms, 800 k-points) to 2.0 min (56 atoms, 200 k-points) on 16 vCPUs (AMD EPYC), summing to 3.6 min.", "r²SCAN single point (14 atoms, 800 k-points): 31 s on 4 vCPUs (AMD EPYC).", "r²SCAN relaxation in a fixed cell, 3 runs (56 atoms, 3×3×3 k-mesh): from 30 s (4 steps) to 94 s (6 steps) on 16 vCPUs (AMD EPYC), summing to 3.5 min.", "Together these used 1.9 vCPU-hours.", "Its runs, timed or not, include those on the perfect crystal, but not any shared ones behind its elements' energies and its competing phases."]}}